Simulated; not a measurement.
{"formula": "CePtCl6", "space_group": "C2/m", "property": "band gap", "method": {"name": "HSE06, without phonons or spin–orbit coupling, but for the values that name the coupling", "program": "dft", "known_error": "In our three tests on gaps that end in an empty f level, HSE06 without spin–orbit coupling lay 0 to 1.1 eV above the measured optical gap."}, "notes": ["The change that spin–orbit coupling makes to the gap is from HSE06 made self-consistent with it.", "Coordinates of k are in the reciprocal axes of the conventional cell."], "values": {"band_gap_eV": 1.99, "gap_type": "direct", "valence_top_at": "zone-boundary point k = (0.5, 0.5, −0.5)", "conduction_bottom_at": "zone-boundary point k = (0.5, 0.5, −0.5)", "least_direct_gap_eV": 1.99, "band_gap_with_spin_orbit_eV": 1.69, "least_direct_gap_with_spin_orbit_eV": 1.69}, "structure": {"cell": {"a": 6.724, "b": 10.458, "c": 7.293, "beta": 121.85}, "sites": [["Ce", "2a", 0, 0, 0], ["Pt", "2c", 0, 0, 0.5], ["Cl", "4i", 0.4415, 0, 0.2243], ["Cl", "8j", 0.0152, 0.1648, 0.7204]], "relaxed_in": "r²SCAN+rVV10", "starting_structure": "a calculated one from the Alexandria database"}, "ground_state": {"method": "r²SCAN+rVV10", "program": "dft", "energy_above_hull_meV_per_atom": 122, "band_gap_eV": 0.79, "band_gap_with_spin_orbit_eV": 0.53, "magnetic_order": "none"}, "run_times": {"this_property": ["HSE06 single point with band energies, 2 runs (8 atoms): 48 s (3×3×3 k-mesh, bands at 3 k-points) and 2.5 min (84 k-points, bands at 6 k-points) on 16 vCPUs (Intel Xeon).", "HSE06+SOC single point with band energies (8 atoms, 3×3×3 k-mesh, bands at 3 k-points): 1.8 min on 16 vCPUs (AMD EPYC).", "Together these used 83 vCPU-minutes."]}}